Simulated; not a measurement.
{"formula": "Al2P2Se6", "space_group": "R3", "property": "orbital make-up of the electronic states", "method": {"name": "r²SCAN+rVV10, with Löwdin's projections of the states", "program": "our DFT code", "known_error": "In our tests on 61 crystals, our DFT code and VASP agreed within 0.05 eV on a centre and 1 point on a share nine times in ten, but another choice of orbitals often changes a share by 10 to 60% of itself, and typically moves a centre by 0.1 eV, or by 0.3 for an early metal's d and 0.7 for a metal's p."}, "notes": ["Our DFT code projects the states on free atoms' orbitals, made orthogonal by Löwdin's method, and our own script averages over energy, so counts and shares are approximate.", "A shell's centre is the mean energy of the middle 80% of its filled states, over all its element's atoms, and its marks are the means around their 10% and 90% points. Its count includes its share of the bonds, so a formally empty shell has one too.", "Energies are from the valence-band top, and states are counted down to −17 eV. A shell may have gaps between its marks, so its centre is a mean and needn't be a level. Weight in a distant band can pull a mark far out, and the centre too.", "The shares of the highest filled and the lowest empty state are means over any states that are degenerate with them. Those within 0.3 eV can differ, since a flatter band nearby can outweigh that state.", "The rest of the states lies in shells that aren't named, such as most elements' outer s, or in no orbital, as between the atoms.", "These states are calculated without spin–orbit coupling, which would split Se 4p."], "caution": "The crystal's structure or ground state is in some doubt; see the notes after the results.", "structure": {"cell": {"a": 6.424, "c": 19.122}, "sites": [["Al", "3a", 0, 0, 0], ["Al", "3a", 0, 0, 0.3334], ["P", "3a", 0, 0, 0.5826], ["P", "3a", 0, 0, 0.7029], ["Se", "9b", -0.0021, 0.6747, 0.7488], ["Se", "9b", 0.0492, 0.3335, 0.9237]], "relaxed_in": "r²SCAN+rVV10", "starting_structure": "a calculated one from the Open Quantum Materials Database"}, "values": {"filled_shells": {"Al 3p": {"electrons_per_atom": 1.8, "centre_eV": null, "lower_mark_eV": null, "upper_mark_eV": -2.5}, "P 3p": {"electrons_per_atom": 2.9, "centre_eV": null, "lower_mark_eV": null, "upper_mark_eV": -2.6}, "Se 4p": {"electrons_per_atom": 4.4, "centre_eV": -3.56, "lower_mark_eV": -6.9, "upper_mark_eV": -1.4}}, "shares_within_0.3_eV_of_the_valence_band_top_percent": {"Se 4p": 71, "P 3p": 9, "Al 3p": 3, "the rest": 18}, "shares_within_0.3_eV_of_the_conduction_band_bottom_percent": {"Se 4p": 39, "P 3p": 21, "Al 3p": 4, "the rest": 37}, "shares_of_the_highest_filled_state_percent": {"Se 4p": 76, "P 3p": 5, "Al 3p": 2, "the rest": 17}, "shares_of_the_lowest_empty_state_percent": {"Se 4p": 45, "Al 3p": 11, "P 3p": 9, "the rest": 35}}, "ground_state": {"method": "r²SCAN+rVV10", "program": "our DFT code", "energy_above_hull_meV_per_atom": 86, "magnetic_order": "none"}, "notes_on_the_results": {"notes": ["Part of Al 3p lies far down, among the s bands, which pull its lower mark down to −14.8 eV, and can pull its centre too, which comes out at −7.15 eV, so neither is given as a value.", "Part of P 3p lies far down, among the s bands, which pull its lower mark down to −13.6 eV, and can pull its centre too, which comes out at −6.12 eV, so neither is given as a value.", "The remaining notes are on the crystal's structure and ground state.", "At its size, the gap in r²SCAN+rVV10 is typically 20 to 40% too narrow, by our tests, and can be under half the real one."]}, "run_times": {"this_property": ["Our DFT code, r²SCAN+rVV10 single point with density of states (10 atoms, 6×6×6 k-mesh, 11×11×11 k-mesh for the density of states): 37 s on 16 vCPUs (AMD EPYC)."]}}